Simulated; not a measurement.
{"formula": "YAg2SnCl8", "space_group": "P2/m", "property": "Bader charges", "method": {"name": "r²SCAN+rVV10, with Bader's analysis of the density", "program": "our DFT code", "known_error": "In our tests on over 100 crystals, our DFT code's and VASP's mean charges of an element differed by 0.01 e in the median, and by about 0.3 e at most, in perchlorates, where our DFT code's match a calculation with all the electrons."}, "notes": ["Sites are numbered by element in the order of the structure's list, and are given only where an element's atoms differ by 0.05 e or more.", "A Bader charge is not an oxidation state: in a salt it's usually smaller, and in an alloy it also counts how the atoms share the space.", "Our own script averages the atoms' charges, and gives any maximum of the density on a bond between two like atoms of a non-metal or metalloid to those atoms.", "Electrons between the atoms, as in an electride, count as an atom's unless the density has a maximum there.", "The values leave out spin–orbit coupling."], "caution": "The crystal's structure or ground state is in some doubt; see the notes after the results.", "structure": {"cell": {"a": 6.1, "b": 7.963, "c": 6.416, "beta": 93.28}, "sites": [["Ag", "2i", 0, 0.2527, 0], ["Y", "1g", 0.5, 0, 0.5], ["Sn", "1h", 0.5, 0.5, 0.5], ["Cl", "2m", 0.2414, 0, 0.1629], ["Cl", "2n", 0.2347, 0.5, 0.1731], ["Cl", "4o", 0.2676, 0.2493, 0.6566]], "relaxed_in": "r²SCAN+rVV10", "starting_structure": "a calculated one from the Alexandria database"}, "values": {"mean_charges_e": {"Ag": 0.67, "Y": 2.17, "Sn": 1.64, "Cl": -0.64}, "charges_of_unlike_sites_e": {"Cl1": -0.68, "Cl2": -0.56, "Cl3": -0.66}, "mean_basin_volumes_Å3": {"Ag": 19.0, "Y": 14.1, "Sn": 17.4, "Cl": 30.1}}, "ground_state": {"method": "r²SCAN+rVV10", "program": "our DFT code", "energy_above_hull_meV_per_atom": 68, "magnetic_order": "none"}, "notes_on_the_results": {"notes": ["The remaining notes are on the crystal's structure and ground state.", "The ground state's Fermi level lies about 0.4 eV below a gap of about 2.6 eV, with 1 hole between them for every 12 atoms.", "In our runs, under 1% of the halogen-rich crystals that began from a measured structure were metals without moments. So the real crystal may distort, split its valences or take moments, and have a gap, though HSE06 seldom opened one in such a metal's own structure."]}, "run_times": {"this_property": ["Our DFT code, r²SCAN+rVV10 single point with Bader charges (12 atoms, 288 k-points): 39 s on 16 vCPUs (Intel Xeon)."]}}